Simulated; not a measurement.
{"formula": "RbCePo2", "space_group": "P6_3/mmc", "property": "relaxed structure and formation energy", "method": {"name": "r²SCAN+rVV10", "program": "our DFT code", "known_error": "On compounds with a large volume per atom in our tests, it missed measured formation enthalpies by 0.06 eV per atom and volumes by 1.7% on average."}, "notes": ["A learned potential took the relaxation's first steps, and DFT finished it. No distortion of lower symmetry was looked for, except any that an order of spins or orbitals brings, so the crystal may be unstable against one.", "The values with spin–orbit coupling rest on a further run, with no atom moved and the spins started along c. All the others leave it out. In our tests on six compounds, our DFT code and VASP differed by 0.01 eV per atom on average in the coupling's effect on the formation energy.", "The hull is built from a list of measured and predicted phases of these elements, in the same method. Most of those were relaxed by a learned potential and then loosely by DFT, which in a few left the potential's cell as it was.", "Without spin–orbit coupling, which lowers free atoms of Tl, Pb, Bi and Po, the cohesive energy is too high.", "The density takes Po's mass number as 209.", "The formation energy is relative to bcc Rb, fcc Ce and simple cubic Po.", "Nearly all the compounds of Po from which the hull is built are copies of like elements' compounds, so a missing competing phase is likelier than usual.", "r²SCAN leaves the 4f electron of trivalent Ce at the Fermi level, which can make an insulator a metal. A partly filled 4f shell has several states in r²SCAN, and a calculation can end in one that is up to 0.1 eV per atom above the lowest.", "Polonium has no stable isotope, so this crystal is radioactive.", "Its gap is called direct or indirect in the zone of the magnetic cell, which is twice as large as the crystal's primitive cell and folds its bands.", "r²SCAN+rVV10 can choose the wrong magnetic order, or give one to a crystal that really has none.", "The moment on Ce is the spin alone, without the orbital moment, which opposes the spin and is usually larger."], "caution": "Some of these results are doubtful; see the notes after them.", "values": {"formation_energy_eV_per_atom": -1.4, "energy_above_hull_meV_per_atom": 0, "cohesive_energy_eV_per_atom": 3.92, "band_gap_eV": 1.02, "gap_is_direct": true, "least_direct_gap_eV": 1.02, "density_g_per_cm3": 6.36, "volume_Å3_per_atom": 41.98, "magnetic_order": "antiferromagnetic", "kind_of_order_is_decided_in_this_method": false, "net_moment_μB_per_formula_unit": 0.0, "formation_energy_with_spin_orbit_eV_per_atom": -1.306, "band_gap_with_spin_orbit_eV": 0.93, "dimensions_of_bonding": 3, "is_polar": false, "nearest_neighbours_Å": {"Ce–Po": 3.28, "Rb–Po": 3.71}, "neighbours": {"Rb": "6 Po at 3.71 Å [trigonal prism]", "Ce": "6 Po at 3.28 Å [octahedron]", "Po": "3 Ce at 3.28 Å and 3 Rb at 3.71 Å"}, "lowest_mixture_of_other_formulas": [{"formula": "Ce2Po3", "space_group": "Pnma", "share_of_atoms": 0.625, "formation_energy_eV_per_atom": -1.412, "structure_is_by_analogy": true}, {"formula": "Rb2Po", "space_group": "Pnma", "share_of_atoms": 0.375, "formation_energy_eV_per_atom": -1.068, "structure_is_by_analogy": true}], "energy_above_that_mixture_meV_per_atom": -117}, "structure": {"cell": {"a": 4.728, "c": 17.349}, "sites": [["Rb", "2c", "1/3", "2/3", 0.25], ["Ce", "2a", 0, 0, 0], ["Po", "4f", "1/3", "2/3", 0.6051]], "relaxed_in": "r²SCAN+rVV10", "before_relaxation": {"source": "a calculated one, made by putting other elements into a structure from the Materials Project or the Crystallography Open Database, with its cell estimated from like compounds, by learned potentials and a fit to DFT's volumes", "space_group": "P6_3/mmc", "cell": {"a": 4.771, "c": 17.645}, "sites": [["Rb", "2c", "1/3", "2/3", 0.25], ["Ce", "2a", 0, 0, 0], ["Po", "4f", "1/3", "2/3", 0.6035]]}}, "notes_on_the_results": {"notes": ["Two compounds that might be among its lowest competing phases, Ce₅Po₃ (structure by analogy, space group Pnma, with 32 atoms in its primitive cell) and Ce₁₀Po₁₉ (structure by analogy, space group P4_2/n, with 58 atoms in its primitive cell), went uncalculated, so the energy above the hull may be too low.", "Another structure of this formula, one built by analogy with a form of RbCeTe₂, in space group R-3m, lies 4 meV per atom below the crystal, which counts as a tie, and has nearly the same volume.", "The relaxed crystal is itself among the listed phases, one built by analogy with a form of RbYTe₂.", "The magnetic order is undecided, since the states that were compared may fill their orbitals differently.", "Relaxing the crystal in its magnetic order failed or led to another order, so its structure is not its own minimum.", "Spin–orbit coupling changes the gap by at most a third, and on average narrows the direct gaps by under a third of the least one, so the bands are taken not to be inverted by it. Its band edges weren't searched for again with spin–orbit coupling, so its gap with that may be too wide.", "Beside the open 4f shell of trivalent Ce, the gap in r²SCAN+rVV10 usually opens at the 4f levels, and one of this size was typically a third of HSE06's in our tests."]}, "run_times": {"relaxation_and_ground_state": ["Our DFT code, r²SCAN+rVV10 single point, 3 runs (8 atoms): from 58 s (50 k-points, spin-polarised) to 2.0 min (243 k-points, spin-polarised, light settings) on 4 vCPUs (Intel Xeon), summing to 4.0 min.", "Our DFT code, r²SCAN+rVV10 single point, 9 runs (spin-polarised): from 20 s (8 atoms, 400 k-points, light settings) to 12 min (16 atoms, 64 k-points) on 16 vCPUs, summing to 45 min.", "Our DFT code, r²SCAN+rVV10 relaxation, 4 runs (spin-polarised): from 80 s (8 atoms, 363 k-points, 2 steps) to 12 min (16 atoms, 18 k-points, 9 steps) on 16 vCPUs, summing to 26 min.", "Our DFT code, r²SCAN+rVV10 relaxation, with its SCF unconverged, 2 runs (16 atoms, spin-polarised): 78 s (18 k-points) and 2.0 min (64 k-points) on 16 vCPUs (AMD EPYC).", "Our DFT code, r²SCAN+rVV10 single point with band energies, 3 runs (16 atoms, spin-polarised): from 5.2 min (12 k-points, bands at 13 k-points) to 7.8 min (64 k-points, bands at 20 k-points) on 16 vCPUs (Intel Xeon), summing to 19 min.", "Our DFT code, r²SCAN+rVV10+SOC single point with band energies (16 atoms, 12 k-points, bands at 13 k-points): 4.6 min on 16 vCPUs (AMD EPYC).", "Together these used 27 vCPU-hours."]}}